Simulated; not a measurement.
{"material": "amorphous SiO₂/largely crystalline HfO₂ with an oxide layer of 50% B and 50% Zr", "family": "dipole layers between amorphous silica and largely crystalline hafnia", "design": {"dopant": "B", "codopant": "Zr", "share": 50}, "added_cations_1e14_per_cm2": {"B": 3.63, "Zr": 3.63}, "method": "Learned potentials made this structure. NEP89 quenched the two films, and PET-MAD relaxed them, and then, with every mass set to 25 u, melted the middle of the stack at 5000 K, held it at 3200 K for 4.5 ps, cooled it to 1400 K in 9 ps and then to 100 K, and relaxed it. r²SCAN at 500 eV (PAW, Γ point, dipole correction) then relaxed it for up to 12 steps, towards 0.12 eV/Å. Atoms tagged 0 stayed where the potentials put them, and those tagged 2 moved as one body. The undoped stacks' and crystalline oxides' values were calculated beforehand in the DFT code, with the same PAW files. A threshold shift is the vacuum step of a blank, which is the same stack with a layer of HfO₂, less this stack's.", "check_against_measurements": "This method missed its check: for six elements, differences between mean shifts were 0.32 V off, where 0.25 was allowed and predicting no change gives 0.44. That supports a large change's direction, and not its size. The other quantities are unchecked. No measured shift was compared for B. No measured shift was compared for Zr.", "limits": "There is no silicon channel, gate metal or fixed charge, and the layer was put at the interface by hand. The potentials have no explicit long-range electrostatics. PET-MAD's energies favour large dipoles more than r²SCAN's do, so it probably exaggerates differences between layers. The slab's free faces can set its gap. The melt's height is fixed by an assumed volume for each oxide, which the added thickness mostly repeats.", "note": "This is one small glass. Its step scatters from glass to glass by 0.6 to 1.2 V, depending on the layer, so only the mean of many is a prediction. A state's shares are as the DFT code divides it among the atoms, and another division would give other shares.", "zero_of_the_shifts": "The blank only adds HfO₂ to HfO₂, which should shift nothing, yet its vacuum step lies 0.26 ± 0.05 V from that of the stack with no layer, for an unknown cause. So the zero of these shifts is unsure by about that much, and those from the blank were mostly more negative than the measured ones. This layer's mean shift is negative from the blank and positive from the stack with no layer, so the calculation doesn't show which way it moves a threshold.", "threshold_shift_of_all_cells_V": {"mean": -0.126, "standard_error": 0.064, "cells": 127, "mean_from_the_stack_with_no_layer": 0.138}, "r2SCAN": {"vacuum_step_hafnia_less_silica_eV": -1.699, "slab_gap_eV": 4.151, "highest_filled_state_shares": {"O": 0.92, "Si": 0.01, "Hf": 0.01, "B": 0.04, "Zr": 0.02}, "lowest_empty_state_shares": {"O": 0.39, "Si": 0.0, "Hf": 0.61, "B": 0.0, "Zr": 0.0}, "threshold_shift_V": 0.14, "largest_force_left_eV_per_angstrom": 0.156, "dopants": {"B": {"effective_coordination_number": 2.88, "oxygen_bond_angstrom": 1.374, "share_of_its_oxygens_on_Si": 0.18, "share_of_its_oxygens_on_Hf": 0.55}, "Zr": {"effective_coordination_number": 4.96, "oxygen_bond_angstrom": 2.063, "share_of_its_oxygens_on_Si": 0.27, "share_of_its_oxygens_on_Hf": 0.64}}, "Si_O_Si_bridges": 44, "oxygens_on_one_Si": 9, "O_O_bonds": 0}, "structure_from_the_learned_potentials": {"cell_angstrom": [10.5, 10.5, 29.0], "elements": "O O Si O O O O Si Si O O Si O O O Si O O Si Si Si O O Si O O O Si O O Si Si O O O O O Si Si O O O Si Si O O Si O O Si O O O O O O O O O Si O Si Si O O O O Si Si O O Si O Hf O Hf O Hf Hf O O Hf Hf O O O O Hf O O O O O O O Hf O Hf O Hf O Hf O O Hf O O Hf O O O Hf O Hf O O O O O Hf O O O Hf O O O O Hf Hf O Hf Hf Hf O O O Hf O O O O O Hf B O O O Zr O O Zr O B O B Zr Zr B O O O O O O O", "tags": "0111010001010011100100100000110011000100101011101110101000011010111101111122111211212222112221121111121221112222222211111211121212211212222112221111111111111111111111", "positions_angstrom": [[2.293, 9.936, 7.303], [7.423, 0.428, 10.419], [5.609, 7.473, 12.19], [2.633, 5.671, 10.683], [10.026, 10.475, 7.508], [9.865, 0.748, 11.062], [7.614, 9.796, 6.199], [3.198, 8.731, 6.708], [0.568, 2.601, 8.776], [2.554, 2.266, 13.128], [9.346, 1.275, 5.411], [5.133, 10.434, 12.1], [1.461, 1.271, 8.784], [9.196, 4.045, 5.543], [1.839, 9.634, 15.708], [7.249, 6.405, 9.634], [6.194, 7.077, 13.637], [6.15, 9.936, 8.355], [1.002, 10.329, 8.202], [8.905, 3.938, 10.752], [3.392, 6.002, 7.585], [3.493, 7.612, 7.861], [2.657, 4.705, 16.463], [0.441, 7.893, 5.908], [5.853, 1.203, 6.393], [0.282, 7.858, 7.55], [1.754, 5.787, 7.651], [6.083, 5.442, 6.85], [8.401, 7.661, 9.584], [4.799, 0.331, 10.54], [0.398, 6.431, 8.36], [9.341, 2.633, 6.332], [7.929, 4.948, 9.923], [3.829, 3.398, 11.033], [2.081, 8.043, 5.636], [0.166, 2.857, 7.234], [4.703, 9.292, 6.227], [3.032, 4.299, 9.915], [6.062, 10.117, 6.738], [10.09, 9.16, 5.327], [3.207, 4.856, 13.111], [6.029, 2.026, 8.854], [2.796, 6.173, 12.222], [9.2, 10.286, 6.103], [0.459, 9.371, 9.49], [1.684, 3.627, 9.368], [10.068, 10.181, 12.284], [9.614, 5.577, 7.764], [8.113, 2.763, 11.59], [3.667, 3.341, 12.694], [9.79, 3.066, 9.687], [6.267, 6.156, 8.293], [4.016, 7.234, 12.22], [4.55, 5.86, 6.384], [3.928, 10.32, 13.153], [10.116, 6.56, 5.396], [7.469, 5.895, 6.077], [5.995, 3.833, 6.854], [8.076, 2.392, 7.312], [6.067, 0.552, 9.547], [5.92, 9.04, 11.988], [9.087, 5.544, 6.188], [8.316, 1.16, 11.554], [3.85, 4.76, 8.554], [9.802, 8.617, 11.691], [6.409, 7.091, 19.65], [6.295, 6.717, 10.916], [9.916, 8.231, 10.079], [6.465, 2.39, 7.336], [8.666, 0.307, 12.999], [0.266, 6.815, 9.906], [7.16, 7.712, 14.787], [6.368, 4.561, 20.0], [8.078, 0.64, 19.41], [4.674, 0.486, 21.664], [8.166, 1.748, 23.242], [6.434, 9.816, 19.925], [1.09, 5.76, 19.587], [2.946, 8.962, 17.999], [6.412, 2.899, 23.671], [8.636, 7.226, 14.29], [10.169, 8.451, 18.524], [9.912, 4.333, 22.14], [9.815, 1.84, 19.765], [4.673, 5.736, 21.658], [9.919, 0.457, 23.617], [1.162, 0.491, 21.659], [4.668, 6.995, 23.24], [7.653, 10.142, 17.582], [8.35, 7.695, 18.263], [9.921, 8.148, 23.669], [8.169, 8.464, 21.856], [4.671, 8.462, 21.851], [6.518, 1.861, 19.738], [0.38, 5.066, 17.792], [4.667, 1.748, 23.242], [8.241, 2.119, 17.733], [4.763, 5.868, 19.529], [10.035, 7.049, 19.967], [6.571, 3.355, 18.22], [4.742, 5.456, 15.508], [1.163, 1.748, 23.241], [8.21, 4.695, 18.206], [1.163, 3.215, 21.85], [1.165, 6.999, 23.236], [4.864, 2.21, 17.905], [0.158, 5.423, 14.784], [1.016, 6.24, 16.282], [6.422, 0.457, 23.614], [4.666, 3.21, 21.848], [2.915, 5.706, 23.602], [9.919, 9.585, 22.143], [8.162, 5.741, 21.659], [2.914, 4.329, 22.137], [8.163, 3.214, 21.852], [1.157, 5.739, 21.656], [1.026, 2.387, 17.941], [2.95, 1.793, 19.421], [4.699, 9.961, 17.83], [9.779, 3.331, 18.363], [4.27, 7.486, 18.411], [2.916, 8.146, 23.668], [2.923, 4.927, 19.905], [4.763, 0.762, 19.451], [1.551, 7.367, 18.403], [6.416, 5.706, 23.616], [3.0, 9.745, 19.897], [6.416, 8.147, 23.673], [2.424, 0.559, 14.154], [6.422, 9.581, 22.145], [8.174, 0.49, 21.661], [1.146, 0.912, 19.545], [8.18, 6.11, 19.588], [6.414, 4.332, 22.142], [6.803, 1.754, 14.763], [9.914, 2.9, 23.669], [2.916, 0.456, 23.61], [8.168, 6.996, 23.244], [2.915, 2.897, 23.668], [5.054, 2.98, 13.526], [9.745, 9.815, 19.949], [1.168, 8.465, 21.846], [9.912, 5.707, 23.612], [2.919, 9.581, 22.143], [6.001, 1.992, 13.692], [1.096, 9.984, 18.173], [2.836, 6.902, 15.757], [6.515, 3.979, 16.251], [6.346, 8.462, 18.05], [0.1, 8.145, 16.406], [9.991, 10.347, 15.693], [8.011, 0.355, 15.597], [6.571, 7.458, 16.301], [3.465, 5.699, 15.874], [2.903, 1.635, 15.841], [5.506, 4.803, 16.416], [10.043, 6.312, 13.161], [2.98, 2.774, 17.331], [0.498, 9.435, 15.896], [7.147, 9.357, 14.818], [1.427, 6.836, 12.747], [6.156, 1.104, 12.612], [0.867, 10.269, 13.168], [9.612, 4.879, 11.873], [5.057, 4.872, 17.795], [9.995, 4.482, 20.066]]}, "structure_after_r2SCAN": {"cell_angstrom": [10.5, 10.5, 29.0], "elements": "O O Si O O O O Si Si O O Si O O O Si O O Si Si Si O O Si O O O Si O O Si Si O O O O O Si Si O O O Si Si O O Si O O Si O O O O O O O O O Si O Si Si O O O O Si Si O O Si O Hf O Hf O Hf Hf O O Hf Hf O O O O Hf O O O O O O O Hf O Hf O Hf O Hf O O Hf O O Hf O O O Hf O Hf O O O O O Hf O O O Hf O O O O Hf Hf O Hf Hf Hf O O O Hf O O O O O Hf B O O O Zr O O Zr O B O B Zr Zr B O O O O O O O", "tags": "0111010001010011100100100000110011000100101011101110101000011010111101111122111211212222112221121111121221112222222211111211121212211212222112221111111111111111111111", "positions_angstrom": [[2.293, 9.936, 7.303], [7.473, 0.388, 10.359], [5.671, 7.448, 12.079], [2.653, 5.662, 10.672], [10.026, 10.475, 7.508], [9.797, 0.767, 11.057], [7.614, 9.796, 6.199], [3.198, 8.731, 6.708], [0.568, 2.601, 8.776], [2.622, 2.28, 12.975], [9.346, 1.275, 5.411], [5.301, 10.406, 12.039], [1.461, 1.271, 8.784], [9.196, 4.045, 5.543], [2.068, 9.502, 15.44], [7.284, 6.373, 9.585], [6.313, 6.948, 13.454], [6.15, 9.936, 8.355], [1.002, 10.329, 8.202], [8.894, 3.874, 10.691], [3.392, 6.002, 7.585], [3.493, 7.612, 7.861], [2.806, 4.692, 16.125], [0.441, 7.893, 5.908], [5.853, 1.203, 6.393], [0.282, 7.858, 7.55], [1.754, 5.787, 7.651], [6.083, 5.442, 6.85], [8.424, 7.639, 9.561], [4.851, 0.335, 10.537], [0.398, 6.431, 8.36], [9.341, 2.633, 6.332], [7.927, 4.907, 9.882], [3.912, 3.398, 10.944], [2.081, 8.043, 5.636], [0.166, 2.857, 7.234], [4.703, 9.292, 6.227], [3.038, 4.291, 9.894], [6.062, 10.117, 6.738], [10.09, 9.16, 5.327], [3.383, 4.851, 13.042], [6.029, 2.026, 8.854], [2.904, 6.17, 12.189], [9.2, 10.286, 6.103], [0.47, 9.378, 9.487], [1.666, 3.636, 9.389], [10.128, 10.202, 12.221], [9.614, 5.577, 7.764], [8.102, 2.755, 11.585], [3.775, 3.322, 12.59], [9.757, 3.006, 9.634], [6.267, 6.156, 8.293], [4.073, 7.28, 12.151], [4.55, 5.86, 6.384], [4.175, 10.391, 13.164], [10.116, 6.56, 5.396], [7.469, 5.895, 6.077], [5.995, 3.833, 6.854], [8.076, 2.392, 7.312], [6.107, 0.556, 9.522], [6.052, 9.005, 11.92], [9.087, 5.544, 6.188], [8.223, 1.129, 11.611], [3.85, 4.76, 8.554], [9.828, 8.627, 11.663], [6.603, 6.704, 19.268], [6.289, 6.679, 10.813], [9.923, 8.239, 10.055], [6.465, 2.39, 7.336], [8.776, 0.296, 13.064], [0.284, 6.825, 9.908], [7.29, 7.587, 14.574], [6.515, 4.186, 19.54], [8.289, 0.31, 19.028], [4.85, 0.137, 21.23], [8.342, 1.399, 22.809], [6.592, 9.467, 19.538], [1.246, 5.433, 19.17], [3.096, 8.562, 17.355], [6.588, 2.55, 23.238], [8.774, 7.152, 14.09], [10.318, 8.139, 18.156], [10.088, 3.984, 21.707], [10.016, 1.476, 19.291], [4.849, 5.387, 21.225], [10.094, 0.108, 23.183], [1.338, 0.142, 21.226], [4.844, 6.646, 22.806], [7.93, 9.761, 17.293], [8.549, 7.293, 17.857], [10.097, 7.8, 23.236], [8.345, 8.115, 21.423], [4.846, 8.114, 21.418], [6.721, 1.512, 19.281], [0.486, 4.799, 17.369], [4.842, 1.399, 22.809], [8.437, 1.766, 17.201], [4.93, 5.524, 19.129], [10.202, 6.707, 19.585], [6.74, 2.99, 17.762], [4.908, 5.444, 15.294], [1.339, 1.4, 22.808], [8.388, 4.292, 17.81], [1.338, 2.866, 21.416], [1.341, 6.65, 22.803], [5.084, 1.789, 17.449], [0.204, 5.195, 14.509], [1.167, 6.002, 15.94], [6.598, 0.109, 23.181], [4.841, 2.861, 21.414], [3.091, 5.357, 23.168], [10.094, 9.236, 21.71], [8.337, 5.392, 21.226], [3.09, 3.98, 21.704], [8.339, 2.865, 21.418], [1.333, 5.39, 21.223], [1.313, 2.196, 17.654], [3.221, 1.58, 19.082], [4.852, 9.574, 17.388], [9.979, 2.976, 17.917], [4.442, 7.141, 18.07], [3.092, 7.797, 23.234], [3.081, 4.56, 19.451], [4.914, 0.374, 19.013], [1.699, 7.065, 18.054], [6.592, 5.357, 23.182], [3.183, 9.514, 19.457], [6.592, 7.799, 23.24], [2.551, 0.571, 13.992], [6.597, 9.232, 21.712], [8.35, 0.142, 21.228], [1.445, 0.608, 19.133], [8.384, 5.735, 19.158], [6.59, 3.984, 21.709], [6.834, 1.603, 14.707], [10.089, 2.551, 23.236], [3.092, 0.108, 23.177], [8.343, 6.647, 22.81], [3.09, 2.548, 23.234], [5.156, 2.866, 13.386], [9.903, 9.456, 19.575], [1.344, 8.116, 21.412], [10.088, 5.358, 23.178], [3.095, 9.232, 21.709], [6.127, 1.922, 13.612], [1.297, 9.664, 17.804], [3.063, 6.968, 15.718], [6.698, 3.903, 15.868], [6.518, 8.141, 17.762], [0.342, 7.948, 16.025], [10.206, 10.182, 15.447], [8.206, 0.212, 15.371], [6.723, 7.189, 16.037], [3.657, 5.722, 15.703], [3.036, 1.645, 15.622], [5.622, 4.608, 16.071], [10.147, 6.247, 12.968], [3.281, 2.716, 17.152], [0.712, 9.272, 15.615], [7.241, 9.219, 14.647], [1.562, 6.82, 12.794], [6.418, 1.073, 12.478], [1.01, 10.29, 12.969], [9.716, 4.809, 11.722], [5.029, 4.363, 17.412], [10.172, 4.13, 19.633]]}, "run_times": ["melt and quench of 2 cells with the learned potential PET-MAD, 64 runs (166 atoms): 2,030 to 6,661 s each on 4 vCPUs (AMD EPYC, Intel Xeon).", "r²SCAN relaxation, 127 runs (166 atoms): 93 to 760 s each on 16 vCPUs (AMD EPYC, Intel Xeon).", "HSE06 single point, 4 runs (166 atoms): 392 to 608 s each on 16 vCPUs (AMD EPYC)."]}